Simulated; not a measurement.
{"formula": "Lu3Ru2Pd", "space_group": "P4/mmm", "property": "Mössbauer parameters", "of": {"nucleus": "99Ru"}, "method": {"name": "r²SCAN", "program": "dft", "known_error": "In our tests its isomer shifts missed 11 measured ones by 0.06 mm/s on average, of a range of 1.9."}, "notes": ["The parameters are for atoms at rest. Velocities are for the γ ray of 89.4 keV. The coupling is eQVzz, for the excited level's tabulated quadrupole moment Q of +231 mb (Stone, IAEA, INDC(NDS)-0833, 2021).", "The isomer shift is against Ru metal, from the density at the nucleus by a straight line that is fitted to the measured shifts of 11 sites. Four of those are complex ions, which we calculated in salts of our own choice. We haven't compared this nucleus's calculated couplings with measured ones.", "Spin–orbit coupling is left out, which can move the gradients at and beside Lu. In our tests it moved some heavy elements' by next to nothing, and Bi's in Bi₂Se₃ by over half."], "structure": {"cell": {"a": 3.357, "c": 9.948}, "sites": [["Lu", "1a", 0, 0, 0], ["Lu", "2g", 0, 0, 0.3246], ["Ru", "2h", 0.5, 0.5, 0.1692], ["Pd", "1d", 0.5, 0.5, 0.5]], "relaxed_in": "r²SCAN", "starting_structure": "a calculated one from the Open Quantum Materials Database"}, "values": {"sites": {"Ru": {"isomer_shift_mm_per_s": -0.21, "quadrupole_coupling_mm_per_s": 0.17, "Vzz_1e21_V_per_m2": 2.22, "asymmetry": 0, "Vzz_axis": "along c"}}}, "ground_state": {"method": "r²SCAN", "program": "dft", "energy_above_hull_meV_per_atom": 0, "magnetic_order": "none"}, "notes_on_the_results": {"notes": ["By Löwdin's projections, Ru's d orbitals hold 7.53 electrons, and dxy + dx²−y² − (dxz + dyz)/2 − dz² is −0.02, with z along the axis of Vzz. These counts move charge from anions to cations, so they compare only between sites with like neighbours, and to about 0.03 electron. A positive imbalance makes Vzz more positive, but uneven p orbitals, which aren't counted, often outweigh it."]}, "run_times": {"this_property": ["r²SCAN single point with electric field gradients (6 atoms, 3,468 k-points): 25 s on 16 vCPUs (Intel Xeon).", "r²SCAN single point with electric field gradients (6 atoms, 1,800 k-points): 34 s on 4 vCPUs (Intel Xeon).", "r²SCAN single point (6 atoms, 768 k-points): 49 s on 4 vCPUs (Intel Xeon).", "Together these used 12 vCPU-minutes."]}}